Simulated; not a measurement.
{"formula": "K2Zr3Cl9", "space_group": "C2/m", "property": "electric field gradients and quadrupole couplings", "method": {"name": "r²SCAN+rVV10", "program": "dft", "known_error": "In our tests on 74 crystals, none a known magnet or with a U, 83 quadrupole couplings lay typically 10% from the measured ones, but small ones can be far off, and in four salts with nearly degenerate d orbitals Fe's Mössbauer splittings were mostly 1.6 to 3 times too large."}, "notes": ["The gradients are for atoms at rest. Vzz is the tensor's principal value of largest size. A coupling is the size of eQVzz/h, for the isotope's tabulated quadrupole moment Q (Stone, IAEA, INDC(NDS)-0833, 2021). A site's number counts its element's sites in the structure's order.", "The remaining notes are on the crystal's structure and ground state.", "Without a U, the gap in r²SCAN+rVV10 of a compound with moments on an open d shell can be several times too narrow.", "r²SCAN+rVV10 can choose the wrong magnetic order, or give one to a crystal that really has none."], "caution": "The crystal's structure or ground state is in some doubt; see the notes after the results.", "values": {"sites": {"K": {"Vzz_1e21_V_per_m2": 1.24, "asymmetry": 0.76, "isotope": "39K", "quadrupole_coupling_size_MHz": 1.8, "highest_NQR_line_MHz": 0.983}, "Zr1": {"Vzz_1e21_V_per_m2": -8.62, "asymmetry": 0.59, "isotope": "91Zr", "quadrupole_coupling_size_MHz": 36.7, "highest_NQR_line_MHz": 10.4}, "Zr2": {"Vzz_1e21_V_per_m2": -7.48, "asymmetry": 0.11, "isotope": "91Zr", "quadrupole_coupling_size_MHz": 31.8, "highest_NQR_line_MHz": 9.52}, "Cl1": {"Vzz_1e21_V_per_m2": -4.84, "asymmetry": 0.56, "Vzz_axis": "at 83° to its shortest bond (to Zr)", "isotope": "35Cl", "quadrupole_coupling_size_MHz": 9.56, "highest_NQR_line_MHz": 5.02}, "Cl2": {"Vzz_1e21_V_per_m2": -5.21, "asymmetry": 0.34, "isotope": "35Cl", "quadrupole_coupling_size_MHz": 10.3, "highest_NQR_line_MHz": 5.25}, "Cl3": {"Vzz_1e21_V_per_m2": 6.74, "asymmetry": 0.14, "Vzz_axis": "towards a neighbouring Zr", "isotope": "35Cl", "quadrupole_coupling_size_MHz": 13.3, "highest_NQR_line_MHz": 6.68}, "Cl4": {"Vzz_1e21_V_per_m2": -5.09, "asymmetry": 0.32, "isotope": "35Cl", "quadrupole_coupling_size_MHz": 10.1, "highest_NQR_line_MHz": 5.12}, "Cl5": {"Vzz_1e21_V_per_m2": -4.93, "asymmetry": 0.57, "isotope": "35Cl", "quadrupole_coupling_size_MHz": 9.74, "highest_NQR_line_MHz": 5.12}, "Cl6": {"Vzz_1e21_V_per_m2": 5.97, "asymmetry": 0.05, "Vzz_axis": "towards a neighbouring Zr", "isotope": "35Cl", "quadrupole_coupling_size_MHz": 11.8, "highest_NQR_line_MHz": 5.9}}}, "structure": {"cell": {"a": 10.259, "b": 16.811, "c": 9.508, "beta": 115.14}, "sites": [["K", "8j", 0.1026, 0.1632, 0.3157], ["Zr", "4i", 0.3696, 0, 0.151], ["Zr", "8j", 0.1507, 0.402, 0.1534], ["Cl", "4g", 0, 0.2841, 0], ["Cl", "4i", 0.166, 0, 0.6626], ["Cl", "4i", 0.2236, 0, 0.3113], ["Cl", "8j", 0.0274, 0.3934, 0.3341], ["Cl", "8j", 0.1914, 0.1086, 0.9943], ["Cl", "8j", 0.1813, 0.207, 0.6669]], "relaxed_in": "r²SCAN+rVV10", "starting_structure": "a calculated one from the Alexandria database"}, "ground_state": {"method": "r²SCAN+rVV10", "program": "dft", "energy_above_hull_meV_per_atom": 41, "magnetic_order": "ferromagnetic", "kind_of_order_is_decided_in_this_method": false}, "notes_on_the_results": {"notes": ["By Löwdin's projections, Cl2's p orbital along the axis of Vzz holds 1.86 electrons, and the two across it 1.77 each on average; Cl3's p orbital along the axis of Vzz holds 1.79 electrons, and the two across it 1.92 each on average; Cl6's p orbital along the axis of Vzz holds 1.80 electrons, and the two across it 1.92 each on average. These counts move charge from anions to cations, so they compare only between sites with like neighbours, and to about 0.03 electron. In our tests an imbalance of under 0.2 electron followed the gradient poorly.", "The gradients are those of the magnetic state, whose order, uneven filling of the orbitals or slight distortion can give a site a gradient or an asymmetry that the structure's symmetry forbids. Where it makes a site's atoms differ, the largest is given. Vzz runs from −5.21 to −4.61 at Cl2, from −5.09 to −4.42 at Cl4, from +0.99 to +1.24 at K, from −8.62 to −8.33 at Zr1 and from −7.48 to −7.16 at Zr2. An NQR line leaves out the hyperfine field of that order, which would split it.", "The remaining notes are on the crystal's structure and ground state.", "The magnetic order is undecided, since no other order was obtained on this structure.", "A distortion to a lower symmetry shifts atoms by up to 0.04 Å, which is averaged out in the structure that is given."]}, "run_times": {"this_property": ["r²SCAN+rVV10 single point with electric field gradients (28 atoms, 4×4×4 k-mesh, spin-polarised): 2.4 min on 16 vCPUs (Intel Xeon).", "r²SCAN+rVV10 single point (28 atoms, 4×4×4 k-mesh, spin-polarised): 3.9 min on 16 vCPUs (Intel Xeon).", "Together these used 1.7 vCPU-hours."]}}